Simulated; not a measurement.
{"formula": "C22H20N2O8", "space_group": "P-1", "property": "spin–orbit splittings at the band edges", "method": {"name": "r²SCAN with spin–orbit coupling", "program": "dft", "known_error": "In our tests on 11 semiconductors with no atom heavier than tellurium, r²SCAN's split-off energies were typically 5% under the measured ones (in Carrier and Wei, arXiv:cond-mat/0403409), while its gaps are usually too narrow, and its spin splittings have had only one test against measurement (Sakano et al., arXiv:1205.3005)."}, "notes": ["The bands, and so the gap, were made self-consistent with spin–orbit coupling, with no atom moved.", "The crystal has an inversion, which with time reversal keeps every level twofold, so no band's spins are split.", "Coordinates of k are in the reciprocal axes of the conventional cell.", "The remaining notes are on the crystal's structure and ground state.", "In a crystal of molecules, the gap in r²SCAN+rVV10 was typically 35 to 45% narrower than by G₀W₀ in our tests."], "values": {"r²SCAN_gap_without_the_coupling_eV": 3.09, "r²SCAN_gap_with_the_coupling_eV": 3.09, "valence_top_at": "near k = (0.23, −0.27, 0.21)", "conduction_bottom_at": "zone-boundary point k = (0.5, 0.5, 0.5)", "valence_spin_splitting_meV": 0, "valence_spin_splitting_coefficient_α_eV_Å": 0, "conduction_spin_splitting_meV": 0, "conduction_spin_splitting_coefficient_α_eV_Å": 0}, "structure": {"cell": {"a": 6.139, "b": 7.41, "c": 11.123, "alpha": 90.72, "beta": 82.15, "gamma": 70.05}, "sites": [["C", "2i", 0.0077, 0.333, 0.1711], ["C", "2i", 0.0191, 0.1506, 0.8736], ["C", "2i", 0.0724, 0.7414, 0.2206], ["C", "2i", 0.0741, 0.7227, 0.713], ["C", "2i", 0.0697, 0.2453, 0.6684], ["C", "2i", 0.2258, 0.5377, 0.8421], ["C", "2i", 0.2519, 0.0286, 0.8572], ["C", "2i", 0.3017, 0.121, 0.6509], ["C", "2i", 0.3122, 0.5876, 0.7195], ["C", "2i", 0.392, 0.0125, 0.746], ["C", "2i", 0.457, 0.1025, 0.5308], ["H", "2i", 0.0003, 0.3326, 0.5953], ["H", "2i", 0.0915, 0.8354, 0.0396], ["H", "2i", 0.2292, 0.3566, 0.0323], ["H", "2i", 0.2529, 0.6448, 0.2069], ["H", "2i", 0.2218, 0.8477, 0.5288], ["H", "2i", 0.2335, 0.9467, 0.3951], ["H", "2i", 0.3277, 0.9473, 0.9308], ["H", "2i", 0.3658, 0.2057, 0.4692], ["H", "2i", 0.3885, 0.711, 0.4066], ["H", "2i", 0.4275, 0.0844, 0.2656], ["O", "2i", 0.0128, 0.1684, 0.3663], ["O", "2i", 0.2161, 0.284, 0.1098], ["O", "2i", 0.3197, 0.4303, 0.9188], ["O", "2i", 0.4979, 0.5344, 0.648], ["N", "2i", 0.3336, 0.8483, 0.4489]], "relaxed_in": "r²SCAN+rVV10", "starting_structure": "a measured one from the Crystallography Open Database"}, "ground_state": {"method": "r²SCAN+rVV10", "program": "dft", "energy_above_hull_meV_per_atom": 243, "magnetic_order": "none"}, "notes_on_the_results": {"notes": ["Without the coupling, neither edge is a threefold level that lies clear of the other bands, so no split-off energy is given.", "The remaining notes are on the crystal's structure and ground state.", "Its volume ends 6% smaller than in the measured structure from which it began. The calculation leaves out thermal and zero-point expansion."]}, "run_times": {"this_property": ["r²SCAN single point, 2 runs (52 atoms): 8 s (24 k-points) and 16 s (90 k-points) on 16 vCPUs (AMD EPYC).", "r²SCAN single point with band energies, 3 runs (52 atoms, 24 k-points): from 10 s (bands at 15 k-points) to 19 s (bands at 88 k-points) on 16 vCPUs (AMD EPYC), summing to 46 s.", "r²SCAN+SOC single point with band energies (52 atoms, 24 k-points, with a search for the band edges over many further k-points): 18 s on 16 vCPUs (AMD EPYC).", "Together these used 23 vCPU-minutes."]}}